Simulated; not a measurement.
{"formula": "CaBi2B4O10", "space_group": "P-1", "property": "refractive index and optical absorption", "method": {"name": "r²SCAN with spin–orbit coupling, by independent particles, with the shift that would give HSE06's gap without the coupling, and without excitons, local fields or phonons", "program": "dft", "known_error": "In our tests it missed 15 measured gaps of compounds of Tl, Pb or Bi by 0.4 eV on average, mostly too low, and eight refractive indices were 4% too high."}, "notes": ["Each transition is smeared by 0.1 eV, which limits how well an onset is placed.", "The remaining notes are on the crystal's structure and ground state.", "With spin–orbit coupling a gap in r²SCAN is usually too narrow, so it needn't be nearer the real one than the gap without."], "structure": {"cell": {"a": 6.651, "b": 6.867, "c": 9.566, "alpha": 93.68, "beta": 108.69, "gamma": 100.78}, "sites": [["Ca", "2i", 0.0331, 0.3754, 0.1727], ["Bi", "2i", 0.2613, 0.8694, 0.3286], ["Bi", "2i", 0.3059, 0.4689, 0.6002], ["B", "2i", 0.1473, 0.8826, 0.6331], ["B", "2i", 0.204, 0.1786, 0.8309], ["B", "2i", 0.3891, 0.6998, 0.0627], ["B", "2i", 0.4063, 0.2561, 0.1055], ["O", "2i", 0.0652, 0.3056, 0.7518], ["O", "2i", 0.0728, 0.6775, 0.6074], ["O", "2i", 0.1112, 0.9684, 0.7577], ["O", "2i", 0.1967, 0.6522, 0.0814], ["O", "2i", 0.2181, 0.1856, 0.989], ["O", "2i", 0.2453, 0.988, 0.5479], ["O", "2i", 0.3524, 0.6112, 0.4114], ["O", "2i", 0.3945, 0.6946, 0.918], ["O", "2i", 0.4044, 0.2911, 0.2456], ["O", "2i", 0.4214, 0.2443, 0.8199]], "relaxed_in": "r²SCAN", "starting_structure": "a guess, made by putting other elements into another crystal's structure, and relaxing or resizing it with learned potentials"}, "values": {"refractive_index_at_long_wavelengths": 1.93, "electronic_permittivity": 3.74, "refractive_index_at_589_nm": 1.98, "refractive_index_at_589_nm_by_polarisation": {"at 3° from b": 1.94, "at 49° from c": 2.0, "at 32° from a": 2.01}, "birefringence_at_long_wavelengths": 0.066, "birefringence_at_589_nm": 0.071, "abbe_number": 27, "onset_of_direct_absorption_at_1_per_μm_eV": 4.32, "onset_above_band_gap_eV": 0.07, "onset_of_direct_absorption_at_10_per_μm_eV": 4.4, "direct_absorption_at_589_nm_per_μm": 0, "efficiency_of_an_ideal_solar_cell_0.5_μm_thick_by_direct_absorption_percent": 0.0}, "ground_state": {"method": "r²SCAN", "program": "dft", "energy_above_hull_meV_per_atom": 0, "magnetic_order": "none"}, "notes_on_the_results": {"notes": ["Every transition is moved up by 0.78 eV, which without the coupling would make the least direct gap 4.91 eV, as in HSE06. The coupling narrows r²SCAN's least direct gap by 0.58 eV, to 3.54 eV, which the shift makes 4.32 eV. It narrows r²SCAN's band gap by 0.63 eV, and the same change turns the 4.88 eV in HSE06 into 4.25 eV.", "All polarisations reach 1 per μm together, at 4.32 eV.", "Up to 11 eV, the mean ε₂, smoothed, has peaks of 3.4 at 6.4 eV and 3.7 at 9.7 eV.", "Without the coupling, by the same functional and shift, absorption would reach 1 per μm at 4.91 eV, which is 0.03 eV above its band gap of 4.88 eV; the spread between polarisations would be 0.08 eV; the index at 589 nm would be 1.94; the Abbe number would be 33.4; a film's efficiency would be 0.0%.", "The remaining notes are on the crystal's structure and ground state.", "Without spin–orbit coupling, a wide gap in r²SCAN of an oxide of Bi is typically within about 10% of the measured edge of absorption."]}, "run_times": {"this_property": ["r²SCAN single point (34 atoms, 24 k-points): 8 s on 16 vCPUs (AMD EPYC).", "HSE06 single point with band energies (34 atoms, 18 k-points, bands at 9 k-points): 53 s on 16 vCPUs (AMD EPYC).", "r²SCAN+SOC single point with band energies (34 atoms, 24 k-points, with a search for the band edges over many further k-points): 41 s on 16 vCPUs (AMD EPYC).", "r²SCAN+SOC single point with independent-particle optics (34 atoms, 40 k-points, 320-point k-mesh for the optics, 204 empty bands): 45 min on 32 vCPUs (AMD EPYC).", "r²SCAN single point with independent-particle optics, 2 runs (34 atoms, 102 empty bands): 3.2 min (40 k-points, 320-point k-mesh for the optics) and 8.4 min (48 k-points) on 16 vCPUs (AMD EPYC).", "Together these used 27 vCPU-hours."]}}